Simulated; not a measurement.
{"fragment": "H", "formula": "H", "covered_by": "O*, 9 in the cell, or 7.3 a nm²", "face": "tetragonal MoSi₂(112)", "about": "Part of a network of reactions for the thermal atomic layer deposition of MoSi2 on itself. The slab was cut from the crystal at rev-vdW-DF2's lattice (a = 3.215, c = 7.867 Å), and is 8.3 Å thick, with its lowest 57% of atoms held and Si outermost. In rev-vdW-DF2 it had the lowest surface energy of 19 endings of 9 low-index faces that aren't polar, each in its smallest cell, at chemical potentials midway between those of the film's equilibria with its two neighbouring solids. In rev-vdW-DF2's tests of this slab with Cl, CO and an adatom, a finer k-mesh than the energies' moved an energy of adsorption by up to 0.02 eV (1.8%), a wider cell (where the site was the same) by 0.03 eV (2.3%), and more held layers by 0.09 eV (7.4%), where the percentages are of those energies' mean size. Its outer atoms shift off their symmetric places, in patterns that lie within 0.02 eV a cell of one another. The film is taken to be this form of the crystal, though it may grow in another, or be amorphous.", "method": "Plane-wave PAW DFT in our DFT code. rev-vdW-DF2 made the structures and vibrations, from starts that learned potentials proposed, and r²SCAN+rVV10, optB88-vdW and RPBE are single points on those structures. optB88-vdW is close kin to rev-vdW-DF2, so their agreement shows little. RPBE has no dispersion, so it binds large fragments too weakly, to the slab and to each other. A star marks what is adsorbed. Energies are electronic, with no zero-point energy unless they say so. PET-MAD ran with D3 dispersion. The slab is Mo24Si60, with its lowest 48 atoms held, in a cell of 1.24 nm² by 22.5 Å, with a dipole correction. Its k-mesh is 2×2 shifted for structures and 3×3 for energies, which are extrapolated from a Gaussian smearing of 0.2 eV. Each energy had a search for lower electronic states. rev-vdW-DF2's also tested for a magnet, and the other methods have spin only where it found one. In a bond or a structure the slab's atoms are marked (s) and the layer's (l), and z is from the slab's highest atom under the layer alone. Atoms count as bonded within 1.22 times the sum of their covalent radii plus 0.1 Å, and hollows of different stacking aren't told apart. Wavenumbers are with the slab held still, so by the reduced mass the stretch of a bond to one of its atoms is too low, by up to about half where that atom is much the lighter. The layer is held still too, so the stretch of a heavy atom's bond to one of its light atoms can be several times too low. The layer's copies are spectators, and whatever the equation names is added to them. Every structure has that same count, which stay whole on the slab but are arranged anew, and its energy is taken against the layer alone, as its own search arranged it, which needn't be the lowest way. What is added can squeeze the spectators into the rest of a small cell, which can cost more than on a wide face at this coverage. Only a metal atom that is added, bare or in a complex, may bond to spectators, and not if one of its ligands is their like. Any other bond to one counts as another species, and so as another step. Whether such a layer would form, or last at a process's temperature, isn't tested here.", "the_layer_alone_in_rev-vdW-DF2": {"copies_by_their_bonds": {"O to 1 Mo and 2 Si": 5, "O to 2 Si": 4}, "it_rebuilds_the_face": "It moves atoms of the slab by up to about 1.4 Å."}, "known_errors": ["Against 9 binding energies of H, O and small molecules on Ru, Rh and Ir, derived from measurements, the mean absolute error was 0.33 eV (29% of the mean size) in rev-vdW-DF2, 0.49 (43%) in r²SCAN+rVV10, 0.33 (29%) in optB88-vdW and 0.29 (25%) in RPBE. In rev-vdW-DF2, all of them were too strong. RPBE's error is mostly that of NH₃ and two alkanes, which it binds too weakly or not at all. In rev-vdW-DF2, 7 differences between them of over 0.2 eV (0.61 on average) were 25% off, and 100% had the right sign. So rev-vdW-DF2 missed our pass mark (0.2 eV and 25%, with differences under 50% off and 85% right in sign). Trends between faces are barely tested. No measured case had a halogen, a precursor or a large ligand, or was on Mo or a compound.", "That check is of clean faces. Among spectators only two values were checked, water's binding among O on Ru and CO's barrier to burning among O on Rh (with 0.44 of a layer, against the measured 0.5), and the mean absolute error was 0.18 eV (20% of the mean size) in rev-vdW-DF2, 0.33 (37%) in r²SCAN+rVV10, 0.18 (21%) in optB88-vdW and 0.27 (30%) in RPBE. These are too few for a pass.", "A lower arrangement may exist. A fragment that is no step's reactant has seldom had such a start.", "Of 161 random states and tops on covered faces, a search twice as long from another seed found one lower by over 0.1 eV for 29 (18%), by 1.12 eV at most, and only a higher one for 25. It found one for 1 of the 2 that had none.", "In 14 random cases with no spin in the narrower cells, VASP's r²SCAN+rVV10 gave the saddles' heights over their two ends within 0.008 eV of this program's on average (1.0% of their mean size), and 0.04 eV at worst."], "search": "The learned potential PET-MAD relaxed 56 starts, and then 48 changes to the lowest. Another learned potential relaxed the lowest again. DFT relaxed 7 of the proposed structures. The given state is from one that was taken from the path of a step.", "reaction": "0.5 H2(g) → H*", "its_energy_eV": {"covered": {"r²SCAN+rVV10": -0.03, "optB88-vdW": 0.12, "RPBE": 0.23, "signs": "too near zero to tell"}, "clean": {"rev-vdW-DF2": -0.52, "r²SCAN+rVV10": -0.62, "optB88-vdW": -0.54, "RPBE": -0.47}}, "rise_from_the_clean_face_eV": {"r²SCAN+rVV10": 0.6, "optB88-vdW": 0.66, "RPBE": 0.7, "signs": "agree"}, "in_rev-vdW-DF2": {"bonded": "H to 1 Mo and 1 Si", "bonded_on_the_clean_face": "H to 1 Si", "bonds_to_the_slab_Å": {"H1–Si(s)": [1.74], "H1–Mo(s)": [1.83]}, "bader_charge_e": -0.45, "work_function_eV": {"the_layer_alone": 5.32, "with_it": 5.23}, "wavenumbers_cm-1": "442 881 1523", "to_the_nearest_spectators_Å": ["H1–O(l) 2.60", "H1–O(l) 3.73", "H1–O(l) 4.10"], "structure_Å": "H1 0.00 0.00 -0.23; Mo(s) 0.28 -1.01 -1.73; Si(s) -0.61 1.22 -1.30; O(l) -1.09 2.36 -0.20; O(l) -2.96 -2.27 -0.16; O(l) -4.00 0.16 0.67"}, "notes_on_the_results": {"doubts": ["H*, with the layer, moves an atom of the slab by about 1.49 Å, so it doesn't simply lie on the face as that was cut."]}, "run_times": ["a search for a fragment's layers with the learned potential PET-MAD (105 atoms): 2,355 s on 16 vCPUs (AMD EPYC).", "anneals by molecular dynamics, and relaxations with a learned potential, and not DFT (93 atoms): 99 s on one shared H100.", "relaxations with a learned potential, and not DFT, 2 runs (93 to 94 atoms): 1 to 2 s each on one shared H100.", "rev-vdW-DF2 relaxation of a slab in our DFT code, 12 runs (93 to 94 atoms): 26 to 244 s each on 16 vCPUs (AMD EPYC, Intel Xeon).", "rev-vdW-DF2 single point on a slab in our DFT code, with a search for lower electronic states, 6 runs (93 to 94 atoms): 22 to 275 s each on 16 vCPUs (AMD EPYC, Intel Xeon).", "a search for a fragment's poses with the learned potential PET-MAD (85 atoms): 53 s on 16 vCPUs (AMD EPYC).", "a search for a fragment's poses among spectators with the learned potential PET-MAD (94 atoms): 506 s on 16 vCPUs (AMD EPYC).", "r²SCAN+rVV10 single point on a slab in our DFT code, with a search for lower electronic states, 3 runs (93 to 94 atoms): 115 to 202 s each on 16 vCPUs (AMD EPYC, Intel Xeon).", "optB88-vdW single point on a slab in our DFT code, with a search for lower electronic states, 3 runs (93 to 94 atoms): 31 to 76 s each on 16 vCPUs (AMD EPYC, Intel Xeon).", "RPBE single point on a slab in our DFT code, with a search for lower electronic states, 3 runs (93 to 94 atoms): 39 to 104 s each on 16 vCPUs (AMD EPYC, Intel Xeon).", "rev-vdW-DF2 force constants of an adsorbate by finite differences in our DFT code (94 atoms): 56 s on 16 vCPUs (AMD EPYC)."]}